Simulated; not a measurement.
{"material": "HfO2 with Ti on 6.25% of the cation sites, as a (111) film at +3% biaxial strain", "wanted": "its permittivity, stiffness and piezoelectric constants", "series": ["Fluorite oxides with 2 Ti on cation sites, in a cell of 32 formula units, as a (111) film at +3% strain: the host changes", "HfO2 with 2 X on cation sites, in a cell of 32 formula units, as a (111) film at +3% strain: the element X changes", "HfO2 with 2 Ti on cation sites, in a cell of 32 formula units, as a (111) film: the strain changes"], "method": "Plane-wave PAW DFT in our DFT code, at 0 K, in a neutral periodic cell of 32 formula units, Hf30Ti2O64, with a smooth cutoff centred at 570 eV (510 in HSE06). Structures were searched with the learned potential PET-MAD, and relaxed on the forces of r²SCAN+rVV10. The cations are in one fixed quasi-random arrangement. The search for the tetragonal phase leans against forms in which Hf and Zr lose their eighth bond, so such a form can lie lower. The film is a bulk cell with no surfaces, whose plane is held at this strain from the same composition's stress-free polar phase (positive is tensile). It can stretch and shear out of that plane. The other phases are clamped to that plane, each in the lowest of the orientations that fit it best. One that wasn't found may last in an orientation that fits less well. Values in r²SCAN, PBEsol and LDA are each relaxed again in that functional, on its own lattice. Gaps are between the last filled and the first empty level on four k-points that include Γ, after a search for lower electronic states, and HSE06's are on the r²SCAN+rVV10 structures. Optical permittivities and Born charges are by perturbation theory, on k-points that our DFT code refines. The ions' harmonic response, the stiffness and the Berry phases are by finite differences on the k-point (¼, ¼, ¼).", "definitions": "Permittivities are relative and at fixed strain, stiffnesses are at fixed field, and piezoelectric constants are the proper ones. All are those of one domain, with no part from moving walls, hopping defects or a change of phase. Axes 1, 2 and 3 are x, y and z, which lie along or near each cell's a, b and c. In the polar phase a is the long axis, and c points along the polarisation as counted from the fluorite structure. The tetragonal phase has a cell like the fluorite's, and its fourfold axis is that of its largest shift, which is usually a. d33f is along the normal of the film, with the plane across it clamped. A mean is a third of the trace. Stiffnesses are the slopes of the stress in the strained state, and C13 is that of σ3. The effective polar frequency is that at which one vibration with all the Born charges' strength would give the ions' part of the permittivity. The shifts are means along axis 3, for a field or a strain along it, and linearity is tested only there. Coordinations are Hoppe's effective ones.", "known_errors": ["Mean errors of r²SCAN+rVV10 against measurements at room temperature, with marks that were set beforehand: monoclinic and polar fluorites' static permittivity, 17% on 4 values (mark 25%); bulk yttria-stabilised zirconia's static permittivity, 21% on 4 values (mark 20%) and 44% on 1 change with doping, which misses; doped tetragonal and cubic films' static permittivity, 41% on 6 values (mark 25%), which misses; yttria-stabilised zirconia's optical permittivity, 9% on 1 value (mark 10%).", "For HfO2 and its alloys alone, the sizes were off by these amounts: static permittivity −31 to +145% (8 values).", "For ZrO2 and its alloys alone, the sizes were off by these amounts: static permittivity −11 to +27% (6 values); optical permittivity +9% (1 value).", "Laboratories differ by up to about half on these permittivities. Stiffnesses, piezoelectric constants, strained films and uncompensated vacancies weren't checked against measurements.", "Against denser k-meshes, in one or two doped cells, the semilocal permittivities, stiffnesses and e33 moved by 0.2% at most, and the shears' e by under 2%, but the one k-point splits tetragonal HfO2's two equal principal values by up to 6%.", "In 16 polar cells VASP, along our DFT code's patterns of shifts, differed on average by 2.9% in the ions' part of ε33, 3.7% in e33 and 0.6% in C33.", "In 3 doped hafnias, the standard deviation between two or three quasi-random arrangements was 0 to 2% in the monoclinic phase's mean static permittivity, 1 to 5% in the polar one's, 18 to 39% in the tetragonal one's and 7 to 43% in e33.", "In 5 doped zirconias, the standard deviation between two or three quasi-random arrangements was 0 to 1% in the monoclinic phase's mean static permittivity, 1 to 10% in the polar one's, 2 to 7% in the tetragonal one's and 3 to 32% in e33."], "doubts": ["Some of these results are doubtful; see the notes after them."], "phases": {"polar orthorhombic (Pca2₁)": {"mean_static_permittivity": {"r²SCAN+rVV10": 29.6, "LDA": 28.6}, "static_permittivity_normal_to_the_film": {"r²SCAN+rVV10": 27.6, "LDA": 26.4}, "static_permittivity_11_22_33": {"r²SCAN+rVV10": [21.4, 31.6, 35.7], "LDA": [23.0, 31.9, 31.0]}, "mean_optical_permittivity": {"r²SCAN+rVV10": 4.8, "LDA": 5.27}, "e33_C_per_m2": {"r²SCAN+rVV10": -3.24, "LDA": -2.13}, "e31_C_per_m2": {"r²SCAN+rVV10": -6.22, "LDA": -3.75}, "e32_C_per_m2": {"r²SCAN+rVV10": -3.64, "LDA": -2.51}, "e15_C_per_m2": {"r²SCAN+rVV10": -1.07, "LDA": -0.8}, "e24_C_per_m2": {"r²SCAN+rVV10": 0.44, "LDA": 0.71}, "d33f_pm_per_V": {"r²SCAN+rVV10": 0.45, "LDA": 1.44}, "C11_C22_C33_GPa": {"r²SCAN+rVV10": [78, 317, 338], "LDA": [237, 362, 372]}, "C23_C13_C12_GPa": {"r²SCAN+rVV10": [65, -27, -14], "LDA": [101, 53, 68]}, "C44_C55_C66_GPa": {"r²SCAN+rVV10": [80, -43, 89], "LDA": [80, 29, 102]}, "gap_eV": {"r²SCAN+rVV10": 3.41, "LDA": 2.97, "HSE06": 4.71}, "lattice_constants_A": {"r²SCAN+rVV10": [5.317, 5.06, 5.072], "LDA": [5.25, 5.019, 5.024]}, "no_value": {"r²SCAN": "It distorted past our own limits for counting it as that phase, or changed its variant. It ended 0.33 Å rms from the pure polar phase, with 8 atoms over 0.7 Å from its sites, and 41% of the way to the monoclinic phase.", "PBEsol": "It distorted past our own limits for counting it as that phase, or changed its variant. It ended 0.35 Å rms from the pure polar phase, with 8 atoms over 0.7 Å from its sites, and 41% of the way to the monoclinic phase."}, "what_explains_them_in_r²SCAN+rVV10": {"angles_deg": [92.3, 91.9, 91.7], "volume_per_cation_site_A3": 34.05, "density_g_per_cm3": 9.866, "by_element": {"Ti": {"coordination": 5.5, "bond_A": 1.979, "bader_charge_e": 2.36, "mean_born_charge_e": 5.25, "shift_against_O_pm_per_MV_per_cm": 0.84, "shift_against_O_pm_per_percent_of_strain": -0.56}, "Hf": {"coordination": 6.4, "bond_A": 2.13, "bader_charge_e": 2.73, "mean_born_charge_e": 5.23, "shift_against_O_pm_per_MV_per_cm": 2.06, "shift_against_O_pm_per_percent_of_strain": -3.3}, "O": {"coordination": 3.2, "bond_A": 2.12, "bader_charge_e": -1.36, "mean_born_charge_e": -2.62}}, "mean_stress_in_the_plane_GPa": 7.5, "anions'_mean_polar_shift_A": 0.218, "effective_polar_frequency_per_cm": 255, "ions'_part_of_the_permittivity_33": {"linear": 30.9, "between fields of ±1 MV/cm": 44.6}, "with_the_ions_clamped": {"e33_C_per_m2": 0.56, "C33_GPa": 438}, "ions'_part_of_e33_C_per_m2": {"linear": -3.79, "between strains of ±0.5%": -5.77}}}, "tetragonal (P4₂/nmc)": {"orientation": "It has its fourfold axis at about 55° to the film's normal.", "mean_static_permittivity": {"r²SCAN+rVV10": 35.7, "r²SCAN": 34.4, "PBEsol": 38.9, "LDA": 49.7}, "static_permittivity_normal_to_the_film": {"r²SCAN+rVV10": 26.3, "r²SCAN": 26.4, "PBEsol": 27.6, "LDA": 26.5}, "static_permittivity's_principal_values": {"r²SCAN+rVV10": [18.5, 32.8, 55.7], "r²SCAN": [18.6, 31.8, 52.9], "PBEsol": [20.1, 34.9, 61.7], "LDA": [19.8, 33.8, 95.6]}, "mean_optical_permittivity": {"r²SCAN+rVV10": 4.78, "r²SCAN": 4.75, "PBEsol": 5.19, "LDA": 5.23}, "gap_eV": {"r²SCAN+rVV10": 3.65, "r²SCAN": 3.63, "PBEsol": 3.24, "LDA": 3.23, "HSE06": 4.96}, "lattice_constants_A": {"r²SCAN+rVV10": [5.234, 5.057, 5.09], "r²SCAN": [5.254, 5.067, 5.105], "PBEsol": [5.225, 5.055, 5.091], "LDA": [5.17, 5.017, 5.046]}, "share_of_Hf_and_Zr_with_eight_bonds_of_those_that_vacancies_allow": {"r²SCAN+rVV10": 0.4, "r²SCAN": 0.33, "PBEsol": 0.4, "LDA": 0.4}, "what_explains_them_in_r²SCAN+rVV10": {"angles_deg": [92.1, 92.7, 92.7], "volume_per_cation_site_A3": 33.58, "density_g_per_cm3": 10.005, "by_element": {"Ti": {"coordination": 4.9, "bond_A": 1.926, "bader_charge_e": 2.35, "mean_born_charge_e": 5.16, "shift_against_O_pm_per_MV_per_cm": 2.35}, "Hf": {"coordination": 6.4, "bond_A": 2.125, "bader_charge_e": 2.73, "mean_born_charge_e": 5.22, "shift_against_O_pm_per_MV_per_cm": 1.76}, "O": {"coordination": 3.1, "bond_A": 2.11, "bader_charge_e": -1.35, "mean_born_charge_e": -2.61}}, "mean_stress_in_the_plane_GPa": 3.0, "anions'_mean_tetragonal_shift_along_a_b_c_A": [0.33, 0.01, 0.02], "effective_polar_frequency_per_cm": 228, "ions'_part_of_the_permittivity_33": {"linear": 40.4, "between fields of ±1 MV/cm": 41.5}}}, "monoclinic (P2₁/c)": {"orientation": "It has its long axis (when stress-free) at about 55° to the film's normal, its twofold axis at about 55° to the film's normal and the normal within its obtuse angle.", "mean_static_permittivity": {"r²SCAN+rVV10": 20.0, "r²SCAN": 20.5, "PBEsol": 21.0, "LDA": 20.0}, "static_permittivity_normal_to_the_film": {"r²SCAN+rVV10": 20.4, "r²SCAN": 20.8, "PBEsol": 21.3, "LDA": 20.3}, "static_permittivity's_principal_values": {"r²SCAN+rVV10": [15.7, 21.1, 23.2], "r²SCAN": [15.9, 21.6, 24.0], "PBEsol": [16.3, 22.3, 24.5], "LDA": [15.7, 21.2, 23.0]}, "mean_optical_permittivity": {"r²SCAN+rVV10": 4.83, "r²SCAN": 4.79, "PBEsol": 5.23, "LDA": 5.27}, "gap_eV": {"r²SCAN+rVV10": 3.51, "r²SCAN": 3.49, "PBEsol": 3.14, "LDA": 3.15, "HSE06": 4.8}, "lattice_constants_A": {"r²SCAN+rVV10": [5.115, 5.3, 4.94], "r²SCAN": [5.139, 5.309, 4.956], "PBEsol": [5.113, 5.303, 4.935], "LDA": [5.06, 5.265, 4.891]}, "what_explains_them_in_r²SCAN+rVV10": {"angles_deg": [90.9, 95.9, 91.3], "volume_per_cation_site_A3": 33.29, "density_g_per_cm3": 10.092, "by_element": {"Ti": {"coordination": 6.0, "bond_A": 2.023, "bader_charge_e": 2.35, "mean_born_charge_e": 5.1, "shift_against_O_pm_per_MV_per_cm": 0.93}, "Hf": {"coordination": 6.7, "bond_A": 2.126, "bader_charge_e": 2.72, "mean_born_charge_e": 5.18, "shift_against_O_pm_per_MV_per_cm": 0.57}, "O": {"coordination": 3.4, "bond_A": 2.117, "bader_charge_e": -1.35, "mean_born_charge_e": -2.59}}, "mean_stress_in_the_plane_GPa": 0.5, "effective_polar_frequency_per_cm": 328, "ions'_part_of_the_permittivity_33": {"linear": 16.6, "between fields of ±1 MV/cm": 16.6}}}}, "changes": {"from": "HfO2 with Ti on 6.25% of the cation sites, as a (111) film at 0% biaxial strain", "the polar phase's static permittivity normal to the film": {"r²SCAN+rVV10": 4.8, "LDA": 3.6, "methods_agree_on_the_sign": "yes"}, "the polar phase's e33, in C/m²": {"r²SCAN+rVV10": -1.65, "LDA": -0.59, "methods_agree_on_the_sign": "yes"}, "the polar phase's d33 with its plane clamped, in pm/V": {"r²SCAN+rVV10": 1.89, "LDA": 2.38, "methods_agree_on_the_sign": "yes"}, "the tetragonal phase's static permittivity normal to the film, with its fourfold axis at about 55° to the film's normal": {"r²SCAN+rVV10": -15.2, "r²SCAN": -14.7, "PBEsol": -15.2, "LDA": -14.0, "methods_agree_on_the_sign": "yes", "note": "In at least one method the other case's tetragonal cell is far from its pure phase."}}, "r²SCAN+rVV10_structure_of_the_polar_phase": {"cell_A": [[10.63, -0.18, -0.22], [-0.127, 10.117, -0.22], [-0.127, -0.18, 10.141]], "fractional_positions": {"Ti": "0.9719 0.9989 0.9957; 0.7767 0.5094 0.7402", "Hf": "0.9832 0.9876 0.4986; 0.0141 0.7638 0.7546; 0.0162 0.7563 0.2432; 0.9760 0.4881 0.9949; 0.9891 0.4913 0.5010; 0.0133 0.2499 0.7396; 0.0148 0.2552 0.2478; 0.7663 0.9947 0.7514; 0.7687 0.9994 0.2460; 0.7373 0.7551 0.0000; 0.7345 0.7605 0.4990; 0.7709 0.4949 0.2543; 0.7279 0.2620 0.9991; 0.7385 0.2635 0.5087; 0.4861 0.9870 0.0025; 0.4859 0.9883 0.5010; 0.5112 0.7520 0.7459; 0.5165 0.7512 0.2465; 0.4778 0.4862 0.0050; 0.4850 0.4905 0.5047; 0.5133 0.2516 0.7458; 0.5187 0.2571 0.2535; 0.2684 0.9953 0.7550; 0.2703 0.9948 0.2516; 0.2351 0.7564 0.0068; 0.2329 0.7588 0.5034; 0.2635 0.4991 0.7516; 0.2657 0.4912 0.2536; 0.2321 0.2523 0.0009; 0.2385 0.2562 0.5021", "O": "0.8558 0.8601 0.8722; 0.8870 0.8594 0.6237; 0.8565 0.8615 0.3708; 0.8967 0.8674 0.1184; 0.9299 0.5992 0.8262; 0.8200 0.5948 0.5778; 0.9351 0.5967 0.3326; 0.8224 0.6000 0.0854; 0.8346 0.3785 0.8721; 0.8930 0.3650 0.6267; 0.8634 0.3583 0.3754; 0.8869 0.3560 0.1223; 0.9311 0.0976 0.8372; 0.8284 0.1026 0.5874; 0.9346 0.0952 0.3293; 0.8190 0.0939 0.0714; 0.6078 0.8822 0.8760; 0.6373 0.8958 0.6243; 0.6093 0.8889 0.3762; 0.6428 0.8877 0.1247; 0.6847 0.6419 0.8202; 0.5722 0.6601 0.5736; 0.6816 0.6543 0.3253; 0.5724 0.6541 0.0728; 0.5863 0.3688 0.8937; 0.6458 0.3977 0.6428; 0.6145 0.3914 0.3881; 0.6369 0.3933 0.1345; 0.6786 0.1511 0.8258; 0.5762 0.1590 0.5737; 0.6857 0.1578 0.3292; 0.5732 0.1519 0.0841; 0.3550 0.8596 0.8783; 0.3881 0.8607 0.6292; 0.3581 0.8602 0.3786; 0.3948 0.8598 0.1284; 0.4320 0.5952 0.8314; 0.3229 0.5982 0.5810; 0.4342 0.5920 0.3303; 0.3193 0.5951 0.0844; 0.3408 0.3676 0.8810; 0.3902 0.3619 0.6302; 0.3617 0.3593 0.3792; 0.3869 0.3541 0.1297; 0.4324 0.0963 0.8344; 0.3256 0.0972 0.5823; 0.4358 0.0960 0.3317; 0.3186 0.0906 0.0759; 0.1012 0.8972 0.8919; 0.1362 0.8941 0.6333; 0.1086 0.8878 0.3832; 0.1492 0.8765 0.1402; 0.1774 0.6590 0.8278; 0.0725 0.6576 0.5814; 0.1811 0.6529 0.3290; 0.0707 0.6494 0.0750; 0.0944 0.3845 0.8752; 0.1403 0.3905 0.6252; 0.1130 0.3905 0.3768; 0.1369 0.3824 0.1259; 0.1794 0.1563 0.8205; 0.0753 0.1546 0.5709; 0.1826 0.1564 0.3229; 0.0664 0.1386 0.0742"}}, "notes_on_the_results": {"doubts": ["The polar phase's ions don't respond linearly to fields of ±1 MV/cm in r²SCAN+rVV10, so its linear values may hold only for much smaller ones.", "The polar phase's ions don't respond linearly to strains of ±0.5% in r²SCAN+rVV10, so its linear values may hold only for much smaller ones.", "In every method the tetragonal cell has distorted with the cell's own period, and only 33 to 40% of the Hf and Zr that could have eight bonds keep them. That can halve its permittivity."]}, "run_times": ["one phase's search with PET-MAD, and its r²SCAN+rVV10 relaxations in our DFT code, 3 runs (96 atoms): 227 to 421 s each on 4 vCPUs (AMD EPYC).", "one phase's search with PET-MAD, and its r²SCAN+rVV10 relaxations in our DFT code, 3 runs (96 atoms): 167 to 474 s each on 8 vCPUs (AMD EPYC).", "one phase's r²SCAN+rVV10 relaxations in our DFT code as a clamped film, with starts and steps from PET-MAD, 3 runs (96 atoms): 201 to 968 s each on 8 vCPUs (AMD EPYC, Intel Xeon).", "r²SCAN+rVV10 relaxations and responses to fields and strains, for 3 phases, in our DFT code (96 atoms): 4,924 s on 16 vCPUs (AMD EPYC).", "the phases relaxed again in r²SCAN, in our DFT code, with steps from PET-MAD (96 atoms): 367 s on 8 vCPUs (Intel Xeon).", "r²SCAN relaxations and responses to fields and strains, for 2 phases, in our DFT code (96 atoms): 745 s on 16 vCPUs (AMD EPYC).", "the phases relaxed again in PBEsol, in our DFT code, with steps from PET-MAD (96 atoms): 221 s on 8 vCPUs (AMD EPYC).", "PBEsol relaxations and responses to fields and strains, for 2 phases, in our DFT code (96 atoms): 2,017 s on 16 vCPUs (Intel Xeon).", "the phases relaxed again in LDA, in our DFT code, with steps from PET-MAD (96 atoms): 328 s on 8 vCPUs (Intel Xeon).", "LDA relaxations and responses to fields and strains, for 3 phases, in our DFT code (96 atoms): 1,767 s on 16 vCPUs (AMD EPYC).", "HSE06 single points in our DFT code, with a search for lower electronic states (96 atoms): 2,929 s on 16 vCPUs (Intel Xeon)."]}